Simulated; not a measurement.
{"title": "Cd in place of In, by its depth in InAs(110)", "sort": "surface segregation", "process": "epitaxy on InAs from the vapour, or its doping, pretreatment or contamination", "equation": "Cd (deep) + In (shallow) → Cd (shallow) + In (deep)", "surface": "InAs(110): unreconstructed, and the face of cleavage rather than the usual one of growth. It is clean.", "series": [{"series": "surface segregation, as the dopant changes (its sublattice: cation sites; crystal: InAs; face: (110); cover: none)", "what_changes": "the dopant", "here": "Cd"}, {"series": "surface segregation, as the crystal changes (dopant: Cd; its sublattice: cation sites; face: (110); cover: none)", "what_changes": "the crystal", "here": "InAs"}], "method": {"slab": "The slab has 9 atomic layers, and was built at the bulk's r²SCAN+rVV10 lattice constants. Its lowest layer is held, as is the underside's ending of H. The top's reconstruction and cover were chosen, and weren't tested against others. The dopant was relaxed from the lattice's sites. No other form, such as an interstitial, was searched for. For this record DFT relaxed all but the 24 held atoms of the slab's 120 (CdIn₅₃As₅₄H₁₂), in a periodic cell of 12.90 by 12.17 Å at 90° (1.57 nm²) that is 32.5 Å high.", "dft": "Plane-wave PAW DFT in our DFT code, with a cutoff of 510 eV (around which the plane waves fade out), a 2×2 mesh of k-points shifted from Γ by 0.5 and 0.5 of a step, Gaussian smearing of 0.02 eV and a dipole correction. Structures were converged on r²SCAN+rVV10's own forces, to 0.03 eV/Å unless a doubt says otherwise, by our optimiser, in which a learned potential only chooses the next point. Each energy is then a single point with a search for lower electronic states, magnetic ones included. The values in HSE06-D3(BJ), rev-vdW-DF2 and RPBE are such single points on r²SCAN+rVV10's structures, and not those methods' own minima or saddles. RPBE has no dispersion term, so can put a state that dispersion binds, as it does a large adsorbed molecule, far too high.", "search": "Each slab was relaxed by DFT from the built lattice, with no search for rebuilt forms, so a lower form may exist."}, "known_errors": ["This sort of step missed our check against measurements. Against 6 measured segregation enthalpies on Si(001) and Ge(001), r²SCAN+rVV10 was off by 0.29 eV on average (53% of their mean size), and too low in 4. On the same structures the error was 0.30 eV (53%) in HSE06-D3(BJ), 0.26 eV (47%) in rev-vdW-DF2, 0.28 eV (51%) in RPBE. Of 9 differences over 0.3 eV between those cases, r²SCAN+rVV10 had the right sign in 8, and was off by 0.39 eV (72%) on average. The references are all one laboratory's, from growth that may not have reached equilibrium, and no compound was checked.", "On our structures, mostly of non-metals, VASP's single points repeated 133 of r²SCAN+rVV10's barriers to 0.008 eV on average (1% of their mean size), and 159 reaction energies to 0.012 eV (1%). A finer k-mesh moved such values by under 0.01 eV on average (under 1%), and by 0.17 eV at most.", "Segregation energies can depend more on the k-mesh than that average, where the dopant gives a carrier. A dopant can also give its carrier to the surface's own states, and its energy then needn't have levelled off by the deep reference's layer.", "Energies are electronic ones, extrapolated to no smearing, with no zero-point, thermal or entropy terms and no spin–orbit coupling. They hold for this slab and coverage, and the slab's size wasn't varied for this case."], "values": [{"quantity": "segregation energy to the top atomic layer", "definition": "The neutral slab's energy with the Cd atom there, less that with it in the sixth atomic layer, so it's negative where the shallower site is favoured. There is one Cd atom to 157 Å² of the face, so neither state is the dilute bulk's.", "eV": {"r²SCAN+rVV10": -0.2, "HSE06-D3(BJ)": -0.39, "rev-vdW-DF2": 0.0, "RPBE": -0.03}, "agreement": "The slab's 3 methods with dispersion span 0.39 eV, or 195% of r²SCAN+rVV10's value."}, {"quantity": "segregation energy to the second atomic layer", "definition": "As for the value before, at this site.", "eV": {"r²SCAN+rVV10": 0.01, "HSE06-D3(BJ)": 0.01, "rev-vdW-DF2": 0.01, "RPBE": 0.0}, "agreement": "The slab's 3 methods with dispersion agree on the sign, and span 0.00 eV."}, {"quantity": "segregation energy to the third atomic layer", "definition": "As for the value before, at this site.", "eV": {"r²SCAN+rVV10": -0.01, "HSE06-D3(BJ)": -0.02, "rev-vdW-DF2": 0.02, "RPBE": 0.04}, "agreement": "The slab's 3 methods with dispersion lie on both sides of zero, and span 0.04 eV."}, {"quantity": "segregation energy to the fourth atomic layer", "definition": "As for the value before, at this site.", "eV": {"r²SCAN+rVV10": -0.01, "HSE06-D3(BJ)": -0.01, "rev-vdW-DF2": 0.0, "RPBE": 0.0}, "agreement": "The slab's 3 methods with dispersion span 0.01 eV."}], "notes": ["HSE06-D3(BJ)'s values are less sure, since the program warned of the state “Cd in the second atomic layer”, the state “Cd in the third atomic layer”, the state “Cd in the fourth atomic layer” and the state “Cd in the sixth atomic layer” (gap may close)."], "states": {"about": "All of these are r²SCAN+rVV10's, unless a key names another method. An atom's number is its place in the cell, and a bonded neighbour is any atom within about 1.3 times the sum of the covalent radii, which at a saddle can be a mere contact. Atoms' moments are Hirshfeld's. A slab's gap and edges are those of the whole thin slab at its k-points, surface states and underside included, so they aren't the material's own. Those points omit Γ, so they can overstate even the slab's gap, and serve only to compare states. The dipole is the whole cell's, and is positive where its positive end is on top.", "each": [{"state": "Cd in the top atomic layer", "formula": "CdIn₅₃As₅₄H₁₂", "forms_relaxed_by_dft": 1, "bonded_neighbours_Å": {"Cd8": "As4 2.54, As20 2.58, As5 2.71"}, "bader_charges_e": {"Cd8": 0.5}, "moments_muB": {"cell": 1.0, "As5": 0.63}, "gap_eV": {"r²SCAN+rVV10": 0.51, "HSE06-D3(BJ)": 0.86}, "band_edges_from_the_vacuum_eV": {"r²SCAN+rVV10": {"highest_filled": -5.23, "lowest_empty": -4.72}, "HSE06-D3(BJ)": {"highest_filled": -5.35, "lowest_empty": -4.49}}, "dipole_e_Å": 0.11, "positions_Å": "As4 2.01 4.13 25.00; As5 6.36 4.61 24.60; Cd8 3.89 5.63 24.19; As20 4.33 7.50 22.46"}, {"state": "Cd in the second atomic layer", "formula": "CdIn₅₃As₅₄H₁₂", "forms_relaxed_by_dft": 1, "bonded_neighbours_Å": {"Cd16": "As13 2.66, As14 2.66, As4 2.66, As28 2.71"}, "bader_charges_e": {"Cd16": 0.52}, "moments_muB": {"cell": 0.67}, "gap_eV": {"r²SCAN+rVV10": 0.03, "HSE06-D3(BJ)": 0.09}, "dipole_e_Å": -0.11, "positions_Å": "As4 2.15 4.42 25.07; As13 0.05 1.49 22.46; As14 4.25 1.49 22.46; Cd16 2.15 3.09 22.76; As28 2.15 4.43 20.41"}, {"state": "Cd in the third atomic layer", "formula": "CdIn₅₃As₅₄H₁₂", "forms_relaxed_by_dft": 1, "bonded_neighbours_Å": {"Cd32": "As44 2.62, As29 2.63, As28 2.64, As20 2.64"}, "bader_charges_e": {"Cd32": 0.54}, "moments_muB": {"cell": 0.52}, "gap_eV": {"r²SCAN+rVV10": 0.02, "HSE06-D3(BJ)": 0.08}, "dipole_e_Å": -0.01, "positions_Å": "As20 4.31 7.57 22.44; As28 2.16 4.46 20.35; As29 6.44 4.46 20.35; Cd32 4.31 6.00 20.32; As44 4.30 7.50 18.18"}, {"state": "Cd in the fourth atomic layer", "formula": "CdIn₅₃As₅₄H₁₂", "forms_relaxed_by_dft": 1, "bonded_neighbours_Å": {"Cd40": "As28 2.62, As38 2.63, As37 2.63, As52 2.64"}, "bader_charges_e": {"Cd40": 0.56}, "gap_eV": {"r²SCAN+rVV10": 0.01, "HSE06-D3(BJ)": 0.08}, "dipole_e_Å": 0.05, "positions_Å": "As28 2.15 4.45 20.36; As37 0.02 1.43 18.15; As38 4.29 1.43 18.15; Cd40 2.15 2.97 18.21; As52 2.15 4.45 16.03"}, {"state": "Cd in the sixth atomic layer", "formula": "CdIn₅₃As₅₄H₁₂", "forms_relaxed_by_dft": 1, "bonded_neighbours_Å": {"Cd64": "As52 2.63, As76 2.63, As62 2.63, As61 2.63"}, "bader_charges_e": {"Cd64": 0.56}, "gap_eV": {"r²SCAN+rVV10": 0.01, "HSE06-D3(BJ)": 0.08}, "dipole_e_Å": 0.18, "positions_Å": "As52 2.15 4.45 16.02; As61 0.02 1.42 13.88; As62 4.29 1.42 13.88; Cd64 2.15 2.95 13.86; As76 2.15 4.44 11.69"}]}, "run_times": ["r²SCAN+rVV10 relaxation in our DFT code, with the learned potential PET-MAD choosing the steps, 5 runs (120 atoms): 365 to 1,248 s each on 32 vCPUs (AMD EPYC, Intel Xeon).", "r²SCAN+rVV10 single point in our DFT code, with a search for lower electronic states, 5 runs (120 atoms): 263 to 925 s each on 32 vCPUs (AMD EPYC, Intel Xeon).", "rev-vdW-DF2 single point in our DFT code, with a search for lower electronic states, 5 runs (120 atoms): 126 to 352 s each on 32 vCPUs (AMD EPYC, Intel Xeon).", "RPBE single point in our DFT code, with a search for lower electronic states, 5 runs (120 atoms): 144 to 509 s each on 32 vCPUs (AMD EPYC, Intel Xeon).", "HSE06-D3(BJ) single point in our DFT code, with a search for lower electronic states, 4 runs (120 atoms): 926 to 1,227 s each on 60 vCPUs (AMD EPYC, Intel Xeon).", "HSE06-D3(BJ) single point in our DFT code, with a search for lower electronic states (120 atoms): 45 s on one H100."]}